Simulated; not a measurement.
{"property": "how strain changes a hop's barrier", "host": "fluorite-type CaF2", "formula": "CaF2", "defect": "an interstitial Zn", "symbol": "Zn_i", "method": "Plane-wave PAW DFT, in a supercell of 120 sites with one k-point away from Γ, Gaussian smearing of 0.01 eV and no symmetry, at 0 K and without vibrations, dispersion or spin–orbit coupling. The starts are the lowest form and the highest saddle of the lowest path for long-range travel that a search with elastic bands had found in r²SCAN, without strain and with an older build. r²SCAN relaxed the atoms to 0.005 eV/Å without strain, and to 0.01 at each strain of the series. The saddle, to twice those forces, came from a minimum-mode search that tested its curvature and order once but not its ends, and was mostly followed by relaxations across that mode and our own Newton steps along it. HSE06 and PBEsol each moved the atoms again, without strain. Each method has its own lattice and elastic constants, and its cutoff's middle is 570 eV in r²SCAN, 510 eV in HSE06 and 510 eV in PBEsol. Each relaxed cell was searched for lower electronic states. A strained one starts from the unstrained structure and magnetic order, so another form may come lower under strain. Dipoles come from the stress less the perfect supercell's, averaged over the defect's own symmetry. Charged formation energies have Kumagai and Oba's correction, with r²SCAN's static permittivity and its slope in the strain. Their dipoles take the band edge's own slope, in place of the program's estimated offset. A barrier is a plain difference of energies.", "known_error": "This kind missed its check against measurements. The main methods missed five measured migration volumes, all small, by 93% of their mean size on average. Only one was in a host with a gap, germanium, where r²SCAN has the right sign but over twice the size. No saddle's anisotropy was checked. A migration volume can depend on the supercell's size, mostly in oxides and Ge. In r²SCAN a larger supercell changed 13 of 77 migration volumes by over 10% and 0.5 Å³, with a median of 19% among those. Ten of them were among the 32 in oxides, and two among the five in Ge.", "definitions": "Strain and stress are positive in tension. The conventional cell's a lies along x and its b in the plane of x and y, and tensors are listed as xx, yy, zz, yz, xz and xy. The elastic dipole is minus the formation energy's slope in the strain, with the atoms' chemical potentials fixed. The relaxation volume is that energy's slope in the pressure, where 1 Å³ is 6.24 meV/GPa. It's the crystal's change of volume at a fixed number of sites. An atom's listed neighbours are only its nearest, and may leave out bonds that are over about a tenth longer. A charged defect's values depend on where its electrons go, and have the Fermi level tied to the valence band's top unless they name the conduction band. Where a strain splits either edge, dipoles and slopes take its mean. The barrier is the saddle's energy over the lowest form's, which needn't lie beside it, and leaves out the defect's formation. The migration dipole is the saddle's less the mean over the lowest form's orientations, and a positive migration volume means that pressure raises the barrier. Under biaxial strain the crystal is a film on the named plane with a free face, and under uniaxial stress a bar along the named direction with free sides, both by linear elasticity. Slopes are for the printed orientation under each equivalent plane or direction. The series takes at each sign the one that lowers the energy most, as if the defect could turn, and does so for the form and the saddle separately, so it gives the easiest copy of this hop, which needn't be enough for long-range travel. The barrier's slopes hold only while a strain splits the lowest form's orientations by less than kT.", "notes": ["Another saddle on the path lay within 0.15 eV of this one, and could become the highest under strain.", "This charge needn't be the stable one at a given Fermi level.", "In r²SCAN the correction for the charge's images gives +5 Å³ of the relaxation volume of the lowest form, which is less sure for that."], "host_crystal": {"space_group": "Fm-3m", "a_b_c_Å": {"r²SCAN": [5.438, 5.438, 5.438], "HSE06": [5.468, 5.468, 5.468], "PBEsol": [5.42, 5.42, 5.42]}, "volume_per_atom_Å3": {"r²SCAN": 13.4, "HSE06": 13.62, "PBEsol": 13.27}, "bulk_modulus_GPa": {"r²SCAN": 89, "HSE06": 83, "PBEsol": 86}, "elastic_constants_in_r²SCAN_GPa": {"C11": 172, "C12": 48, "C44": 35}, "band_gap_eV": {"r²SCAN": 8.03, "HSE06": 9.34, "PBEsol": 7.24}, "gap_under_pressure_meV_per_GPa": {"r²SCAN": 67.1, "HSE06": 76.0, "PBEsol": 67.5}}, "lowest_form": {"charge": 2, "net_spin_μB": 0, "structure_in_r²SCAN": {"point_group_within_0.1_Å": "-43m", "in_words": "One Zn lies between the sites, with 4 F at 2.07 to 2.08 Å, 4 F at 2.27 to 2.30 Å and 6 Ca at 2.93 to 2.94 Å.", "nearest_atoms_Å": ["Zn 0.00 0.00 0.00", "F 1.20 -1.19 1.21", "F -1.19 1.20 1.20", "F 1.20 1.21 -1.19", "F -1.20 -1.20 -1.20", "F 1.32 -1.31 -1.31", "F -1.32 1.31 -1.32", "F -1.32 -1.32 1.32", "F 1.33 1.33 1.33", "Ca 2.93 0.01 0.01", "Ca -2.93 0.00 0.00", "Ca 0.00 0.01 -2.93", "Ca 0.00 -2.93 0.01", "Ca 0.01 2.94 0.01", "Ca 0.01 0.01 2.94"]}, "Bader_charges_and_volumes_in_r²SCAN": "Zn +1.45 e and 8.2 Å³; the perfect host's Ca +1.69 e and 11.3 Å³; the perfect host's F -0.85 e and 14.4 Å³", "elastic_dipole_eV": {"r²SCAN": [8.9, 8.9, 8.9, 0.0, 0.0, 0.0], "HSE06": [9.6, 9.6, 9.6, 0.0, 0.0, 0.0], "PBEsol": [9.0, 9.0, 9.0, 0.0, 0.0, 0.0]}, "relaxation_volume_Å3": {"r²SCAN": 16.0, "HSE06": 18.4, "PBEsol": 16.8}, "relaxation_volume_with_the_Fermi_level_at_the_conduction_band_Å3": {"r²SCAN": 37.5, "HSE06": 42.8, "PBEsol": 38.4}}, "saddle": {"charge": 2, "net_spin_μB": 0, "structure_in_r²SCAN": {"point_group_within_0.1_Å": "m", "in_words": "One Zn has 4 F at 1.81 to 1.98 Å and 1 Ca at 2.62 Å, and lies 0.60 Å from a site of F, which in the perfect crystal has 4 neighbours at a mean 2.35 Å. One F lies between the sites, with 1 Zn at 1.81 Å, 1 Ca at 2.33 Å and 2 Ca at 2.52 to 2.55 Å. The host's other largest moves are F by 0.91 Å, Ca by 0.65 Å, F by 0.47 Å and F by 0.46 Å.", "nearest_atoms_Å": ["F -0.59 0.61 -0.31", "Zn 0.59 -0.61 0.31", "F 0.27 -2.46 0.39", "F 2.44 -0.24 0.41", "F 0.27 -0.29 2.23", "Ca -1.35 1.35 1.76", "Ca 1.60 1.51 -1.17", "Ca -1.50 -1.61 -1.20", "Ca 1.91 -1.90 2.18"]}, "Bader_charges_and_volumes_in_r²SCAN": "Zn +1.40 e and 9.5 Å³; F -0.76 e and 11.4 Å³", "elastic_dipole_eV": {"r²SCAN": [16.2, 16.2, 14.2, -1.9, 1.9, 0.8], "HSE06": [16.4, 16.4, 14.4, -2.1, 2.1, 0.8], "PBEsol": [16.2, 16.2, 14.2, -1.8, 1.8, 0.8]}, "relaxation_volume_Å3": {"r²SCAN": 27.9, "HSE06": 30.3, "PBEsol": 28.8}, "relaxation_volume_with_the_Fermi_level_at_the_conduction_band_Å3": {"r²SCAN": 49.4, "HSE06": 54.6, "PBEsol": 50.4}}, "hop": {"largest_moves_between_its_ends": "Zn by (0.9, 0.0, -0.9) Å", "barrier_eV": {"r²SCAN": 2.07, "HSE06": 1.92, "PBEsol": 1.95}, "migration_dipole_eV": {"r²SCAN": [7.3, 7.3, 5.3, -1.9, 1.9, 0.8], "HSE06": [6.9, 6.9, 4.8, -2.1, 2.1, 0.8], "PBEsol": [7.1, 7.1, 5.2, -1.8, 1.8, 0.8]}, "migration_volume_Å3": {"r²SCAN": 11.9, "HSE06": 11.9, "PBEsol": 12.0}, "slopes_of_the_barrier": {"meV_per_%_of_biaxial_strain": {"(0 0 1)": {"r²SCAN": -117, "HSE06": -112, "PBEsol": -113}, "(0 1 0), (1 0 0)": {"r²SCAN": -85, "HSE06": -81, "PBEsol": -83}}, "meV_per_%_of_strain_under_uniaxial_stress": {"[1 1 0]": {"r²SCAN": -42, "HSE06": -42, "PBEsol": -41}, "[1 -1 0]": {"r²SCAN": -19, "HSE06": -17, "PBEsol": -17}, "[1 0 -1], [0 1 1]": {"r²SCAN": 6, "HSE06": 9, "PBEsol": 5}, "[1 0 1], [0 1 -1]": {"r²SCAN": -51, "HSE06": -51, "PBEsol": -48}}}, "classical_rates_with_an_assumed_prefactor_of_1e13_per_s": {"at_400_°C": {"log10_of_hops_per_s": {"r²SCAN": -2.5, "HSE06": -1.4, "PBEsol": -1.6}, "factor_at_1_GPa_of_pressure": {"r²SCAN": 0.28, "HSE06": 0.28, "PBEsol": 0.27}, "range_of_the_methods_in_decades": 1.2}}}, "agreement_of_the_methods": "Each of the defect's volumes and slopes has 3 methods. Of the 11 that aren't close to zero, they agree on every sign, and their range is a median 8% of the largest size.", "series_in_r²SCAN": {"hydrostatic_pressure": {"volume_change_%": [-1.5, 0.0, 1.5], "pressure_GPa": [1.39, 0.0, -1.29], "lowest_form": {"mean_distance_from_Zn_to_its_8_nearest_F_Å": [2.171, 2.177, 2.184]}, "saddle": {"mean_distance_from_Zn_to_its_4_nearest_F_Å": [1.888, 1.888, 1.888]}, "barrier_eV": [2.177, 2.074, 1.978]}, "biaxial_strain_on_(0 0 1)_unless_another_is_named": {"strain_%": [-2.0, -1.0, 0.0, 1.0, 2.0], "stress_GPa": [-4.1, -1.99, 0.0, 1.87, 3.64], "volume_change_per_unit_strain": 1.44, "lowest_form": {"mean_distance_from_Zn_to_its_8_nearest_F_Å": [2.165, 2.171, 2.177, 2.184, 2.191]}, "saddle": {"plane": ["(0 1 0)", "(0 1 0)", null, "(0 0 1)", "(0 0 1)"], "mean_distance_from_Zn_to_its_4_nearest_F_Å": [1.884, 1.885, 1.888, 1.883, 1.88]}, "barrier_eV": [2.199, 2.147, 2.074, 1.956, 1.832]}, "uniaxial_stress_along_[1 1 0]_unless_another_is_named": {"strain_%": [-1.0, 0.0, 1.0], "stress_GPa": [-1.04, 0.0, 1.02], "volume_change_per_unit_strain": 0.38, "lowest_form": {"mean_distance_from_Zn_to_its_8_nearest_F_Å": [2.176, 2.177, 2.18]}, "saddle": {"direction": ["[1 0 -1]", null, "[1 0 1]"], "mean_distance_from_Zn_to_its_4_nearest_F_Å": [1.889, 1.888, 1.893]}, "barrier_eV": [2.062, 2.074, 2.022]}}, "run_times": ["r²SCAN relaxation and search for lower states of the perfect supercell, in the DFT code (120 atoms): 142 s on 8 vCPUs (AMD EPYC).", "r²SCAN relaxation and search for lower states, in the DFT code (121 atoms): 157 s on 8 vCPUs (AMD EPYC 9755).", "r²SCAN relaxations and searches for lower states under strain of the perfect supercell, in the DFT code, 6 runs (120 atoms): 189 to 493 s each on 8 vCPUs (AMD EPYC, Intel Xeon).", "r²SCAN relaxations and searches for lower states under strain, in the DFT code (121 atoms): 991 s on 8 vCPUs (AMD EPYC 9755).", "r²SCAN saddle search and search for lower states, in the DFT code (121 atoms): 666 s on 8 vCPUs (AMD EPYC 9755).", "r²SCAN saddle searches and searches for lower states under strain, in the DFT code (121 atoms): 1,161 s on 8 vCPUs (AMD EPYC 9755).", "HSE06 relaxation and search for lower states of the perfect supercell, in the DFT code (120 atoms): 22 s on one H200.", "HSE06 relaxation and search for lower states, in the DFT code (121 atoms): 23 s on one H100.", "HSE06 saddle search and search for lower states, in the DFT code (121 atoms): 23 s on one H100.", "PBEsol relaxation and search for lower states of the perfect supercell, in the DFT code (120 atoms): 75 s on 8 vCPUs (AMD EPYC).", "PBEsol relaxation and search for lower states, in the DFT code (121 atoms): 104 s on 8 vCPUs (AMD EPYC 9755).", "PBEsol saddle search and search for lower states, in the DFT code (121 atoms): 108 s on 8 vCPUs (AMD EPYC 9755)."]}